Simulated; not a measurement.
{"formula": "Bi2NiGaO6", "space_group": "R3", "property": "phonon spectrum", "method": {"name": "harmonic phonons by finite displacements in r²SCAN+U", "program": "The DFT code for the forces and phonopy 4.13 for the interpolation, with our own scripts for the force constants and sums", "known_error": "In our tests of r²SCAN on magnetic insulators, mostly with a U, the highest optical frequency at Γ, without any longitudinal shift, was typically 1% from the measured one and at worst 35% (17 crystals), and the entropy, which lacks the spins' part, up to 22% too low (4)."}, "notes": ["The force constants are from frozen waves at 8 distinct wavevectors, on a superlattice that is at least 11 Å across.", "Its magnetic state has less symmetry than its space group, as has any distortion that comes with it, which can split modes, and where it makes two kinds of one named point, the softer is listed.", "The LO–TO splitting is from Born charges and ε∞ found by perturbation theory with PBEsol+U, on the crystal as relaxed in PBEsol+U, with a U of 6.2 eV on Ni, so the longitudinal modes and the highest frequency are less sure than the rest.", "The optical frequencies at Γ are without the shift of the longitudinal modes.", "The sums over the modes are given whether or not the crystal survives to each temperature, and leave out anharmonicity, thermal expansion and the spins' part.", "An instability between the calculated wavevectors could be missed, as could a weak one to a uniform strain.", "The Debye temperature is that of a Debye spectrum with the same mean frequency, and can lie far from the usual one, which rests on the sound waves.", "The dispersion's lines are in the reciprocal axes of the conventional cell, and run from Γ up to the wave that doubles the primitive cell. A point with * is interpolated, which is least sure for the lowest branches, and can make a real mode imaginary. At ζ = 0 the longitudinal modes have their shift for that direction. The moments make some equivalent directions unlike. Each line is only one of those, and its indices don't say which.", "Wavevectors q are in the reciprocal axes of the conventional cell.", "The vibrations are calculated without spin–orbit coupling, which can shift them with such heavy atoms.", "The remaining notes are on the crystal's structure and ground state.", "In our tests on oxides of divalent Mn or Ni, the gap in r²SCAN with a U was mostly too narrow, by up to 1.8 eV.", "r²SCAN+U can choose the wrong magnetic order, or give one to a crystal that really has none."], "caution": "The crystal's structure or ground state is in some doubt; see the notes after the results.", "structure": {"cell": {"a": 5.507, "c": 13.96}, "sites": [["Bi", "3a", 0, 0, 0], ["Bi", "3a", 0, 0, 0.4935], ["Ni", "3a", 0, 0, 0.216], ["Ga", "3a", 0, 0, 0.7169], ["O", "9b", 0.0813, 0.7203, 0.2852], ["O", "9b", 0.0963, 0.3469, 0.7818]], "relaxed_in": "r²SCAN+U (U = 2.4 eV on Ni)", "starting_structure": "a calculated one from the Alexandria database"}, "values": {"has_imaginary_modes": false, "highest_frequency_cm-1": 621, "optical_frequencies_at_gamma_cm-1": [100, 101, 115, 161, 164, 165, 230, 233, 255, 270, 272, 277, 294, 296, 300, 339, 340, 341, 374, 376, 416, 418, 474, 498, 521, 522, 619], "highest_longitudinal_frequency_at_gamma_cm-1": 621, "frequencies_at_zone_boundary_cm-1": {"q = (1/2, 0, 1/2)": [58, 72, 79, 84, 92, 108, 172, 183, 193, 201, 214, 227, 254, 266, 280, 289, 308, 336, 347, 357, 380, 385, 402, 434, 459, 481, 488, 521, 570, 602], "q = (0, 1/2, 1)": [65, 70, 72, 82, 100, 125, 157, 165, 182, 196, 217, 236, 249, 270, 276, 293, 312, 320, 341, 367, 375, 389, 422, 437, 473, 486, 495, 531, 551, 597], "q = (0, 0, 3/2)": [69, 69, 87, 87, 96, 99, 181, 183, 196, 215, 216, 217, 257, 258, 286, 290, 303, 318, 357, 358, 391, 392, 430, 431, 465, 492, 506, 507, 528, 613]}, "dispersion_cm-1": {"(ζ, 0, 0)": {"ζ = 0": [0, 0, 0, 101, 112, 115, 161, 165, 180, 231, 233, 255, 272, 277, 278, 295, 297, 337, 340, 340, 359, 376, 405, 417, 428, 474, 498, 521, 531, 619], "ζ = 3/4*": [61, 68, 87, 90, 97, 107, 161, 186, 193, 208, 217, 232, 250, 268, 282, 293, 304, 319, 347, 352, 381, 394, 425, 429, 467, 481, 498, 519, 545, 608], "ζ = 3/2": [66, 70, 72, 82, 101, 125, 159, 165, 182, 196, 216, 235, 250, 269, 276, 294, 314, 318, 342, 368, 376, 389, 423, 441, 470, 485, 497, 533, 550, 596]}, "(ζ, ζ, 0)": {"ζ = 0": [0, 0, 0, 100, 112, 115, 161, 165, 179, 230, 234, 255, 271, 277, 278, 294, 296, 337, 340, 341, 362, 375, 404, 418, 427, 474, 498, 521, 532, 619], "ζ = 1/3*": [69, 73, 77, 86, 99, 108, 171, 178, 195, 207, 216, 226, 246, 268, 281, 293, 314, 331, 338, 365, 369, 379, 409, 437, 468, 485, 487, 530, 570, 596], "ζ = 1/2": [65, 69, 72, 82, 100, 125, 158, 166, 182, 195, 217, 235, 249, 270, 276, 291, 314, 321, 340, 368, 375, 391, 423, 436, 470, 482, 501, 531, 550, 597]}, "(0, 0, ζ)": {"ζ = 0": [0, 0, 0, 100, 101, 116, 164, 165, 174, 230, 233, 255, 270, 272, 292, 294, 300, 322, 339, 341, 374, 376, 416, 418, 430, 476, 500, 521, 522, 621], "ζ = 3/4*": [43, 47, 70, 94, 100, 109, 163, 178, 179, 221, 231, 240, 245, 278, 295, 296, 300, 325, 336, 350, 382, 390, 418, 428, 447, 484, 511, 513, 518, 618], "ζ = 3/2": [69, 69, 87, 87, 96, 99, 181, 183, 196, 215, 216, 217, 257, 258, 286, 290, 303, 318, 357, 358, 391, 392, 430, 431, 465, 492, 506, 507, 528, 613]}}, "density_of_states": {"bin_width_cm-1": 40, "percent_of_modes": [0, 8, 11, 1, 9, 9, 9, 8, 9, 8, 6, 5, 7, 5, 2, 2]}, "mean_frequency_cm-1": 295, "mean_frequency_by_element_cm-1": {"Bi": 108, "Ni": 219, "Ga": 221, "O": 382}, "debye_temperature_of_the_mean_frequency_K": 565, "widest_gap_cm-1": 30, "branch_groups": [{"branches": 6, "range_cm-1": [0, 125], "kinetic_energy_percent": {"Bi": 83}}, {"branches": 23, "range_cm-1": [155, 573], "kinetic_energy_percent": {"O": 72, "Ni": 12, "Ga": 11}}, {"branches": 1, "range_cm-1": [594, 621], "kinetic_energy_percent": {"O": 98}}], "zero_point_energy_meV_per_atom": 54.8, "vibrational_free_energy_meV_per_atom": {"50 K": 55, "100 K": 52, "200 K": 41, "298 K": 21, "600 K": -78, "1000 K": -266}, "vibrational_entropy_J_per_K_mol_atoms": {"50 K": 2.0, "100 K": 6.4, "200 K": 15.5, "298 K": 23.1, "600 K": 38.8, "1000 K": 51.1}, "isochoric_heat_capacity_J_per_K_mol_atoms": {"50 K": 3.9, "100 K": 9.3, "200 K": 17.1, "298 K": 20.6, "600 K": 23.7, "1000 K": 24.5}, "isochoric_specific_heat_at_298_K_J_per_g_K": 0.321, "mean_on_site_force_constant_N_per_m": {"Bi": 197, "Ni": 185, "Ga": 238, "O": 151}, "rms_displacement_along_one_axis_at_298_K_Å": {"Bi": 0.074, "Ni": 0.071, "Ga": 0.07, "O": 0.084}, "rms_displacement_along_one_axis_at_0_K_Å": {"Bi": 0.03, "Ni": 0.039, "Ga": 0.037, "O": 0.057}, "rms_displacement_by_axis_at_298_K_Å": {"Bi": {"c": 0.074, "perpendicular to c": 0.074}, "Ni": {"c": 0.073, "perpendicular to c": 0.069}, "Ga": {"c": 0.075, "perpendicular to c": 0.067}, "O": {"c": 0.087, "perpendicular to c": 0.083}}}, "ground_state": {"method": "r²SCAN+U", "program": "dft", "energy_above_hull_meV_per_atom": 91, "magnetic_order": "antiferromagnetic", "kind_of_order_is_decided_in_this_method": false}, "notes_on_the_results": {"notes": ["The zone's boundary is listed only where a wave doubles the cell. The softest mode there has 68% of its kinetic energy on Bi and 19% on O. O moves furthest.", "The forces are those of its calculated antiferromagnetic order at 0 K.", "The remaining notes are on the crystal's structure and ground state.", "The magnetic order is undecided, since the states that were compared may fill their orbitals differently."]}, "run_times": {"this_property": ["r²SCAN+U single point, 280 runs (spin-polarised): from 26 s (20 atoms, 240 k-points) to 3.2 min (40 atoms, 120 k-points) on 16 vCPUs (AMD EPYC), summing to 7.8 h.", "PBEsol+U single point, 4 runs (20 atoms, spin-polarised): from 13 s (24 k-points, light settings) to 30 s (32 k-points) on 4 vCPUs (AMD EPYC), summing to 83 s.", "PBEsol+U single point, 2 runs (20 atoms, spin-polarised): 32 s (192 k-points) and 37 s (168 k-points) on 16 vCPUs (AMD EPYC).", "PBEsol+U search for the lowest filling of the orbitals, 2 runs (20 atoms, 12 k-points, spin-polarised, light settings): 17 to 20 s each on 4 vCPUs (AMD EPYC).", "PBEsol+U relaxation (20 atoms, 90 k-points, spin-polarised, 7 steps): 54 s on 16 vCPUs (AMD EPYC).", "PBEsol+U single point with band energies, 2 runs (20 atoms, 168 k-points, spin-polarised): 47 s (bands at 74 k-points) and 78 s (bands at 286 k-points) on 16 vCPUs (AMD EPYC).", "PBEsol+U DFPT permittivity and Born charges with their ground state (20 atoms, 168 k-points, further k-points of its own for the field's response, spin-polarised): 9.5 min on 16 vCPUs (AMD EPYC).", "phonopy, phonon spectrum and thermal properties from given force constants (10 atoms): 5 s on 4 vCPUs (AMD EPYC).", "phonopy, phonon density of states from given force constants (10 atoms): 3 s on 4 vCPUs (AMD EPYC).", "phonopy, phonon dispersion from given force constants (10 atoms): 2 s on 4 vCPUs (AMD EPYC).", "Together these used 128 vCPU-hours."]}}